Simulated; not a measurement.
{"material": "amorphous SiO₂/largely crystalline HfO₂ with an oxide layer of Ac, at 10.9×10¹⁴ cations/cm²", "family": "thinner and thicker dipole layers between amorphous silica and largely crystalline hafnia", "design": {"dopant": "Ac", "codopant": null, "share": 50, "cations": 12}, "added_cations_1e14_per_cm2": {"Ac": 10.88}, "method": "Learned potentials made this structure. NEP89 quenched the two films, and PET-MAD relaxed them, and then, with every mass set to 25 u, melted the middle of the stack at 5000 K, held it at 3200 K for 4.5 ps, cooled it to 1400 K in 9 ps and then to 100 K, and relaxed it. r²SCAN at 500 eV (PAW, Γ point, dipole correction) then relaxed it for up to 12 steps, towards 0.12 eV/Å. Atoms tagged 0 stayed where the potentials put them, and those tagged 2 moved as one body. The undoped stacks' and crystalline oxides' values were calculated beforehand in the DFT code, with the same PAW files. A threshold shift is the vacuum step of a blank, which is the same stack with a layer of HfO₂, less this stack's. The blank's layer has as many cations as this one. What HSE06 adds to the blank is taken from a blank with eight. No cell was tested for whether bonds still join the silica to the hafnia.", "check_against_measurements": "At this dose the method failed its check. With La, Al and Y, mean shifts from the blank were 0.37 V off, where predicting no shift gives 0.29, though the three came out in the measured order. From the stack with no layer, which wasn't the check's zero, they were 0.20 V off. The measured values were interpolated or scaled from other doses, and the other elements and quantities are unchecked at this one. No measured shift was compared for Ac.", "limits": "There is no silicon channel, gate metal or fixed charge, and the layer was put at the interface by hand. The potentials have no explicit long-range electrostatics. PET-MAD's energies favour large dipoles more than r²SCAN's do, so it probably exaggerates differences between layers. The slab's free faces can set its gap. The melt's height is fixed by an assumed volume for each oxide, which the added thickness mostly repeats.", "note": "This is one small glass. Its step scatters from glass to glass by 0.6 to 1.2 V, depending on the layer, so only the mean of many is a prediction. A state's shares are as the DFT code divides it among the atoms, and another division would give other shares.", "zero_of_the_shifts": "The blank only adds HfO₂ to HfO₂, which should shift nothing, yet its vacuum step lies 0.41 ± 0.05 V from that of the stack with no layer, for an unknown cause. So the zero of these shifts is unsure by about that much, and those from the blank were mostly more negative than the measured ones.", "threshold_shift_of_all_cells_V": {"mean": -0.761, "standard_error": 0.081, "cells": 127, "mean_from_the_stack_with_no_layer": -0.349}, "r2SCAN": {"vacuum_step_hafnia_less_silica_eV": -1.12, "slab_gap_eV": 3.674, "highest_filled_state_shares": {"Si": 0.0, "O": 0.89, "Hf": 0.01, "Ac": 0.11}, "lowest_empty_state_shares": {"Si": 0.0, "O": 0.43, "Hf": 0.57, "Ac": 0.0}, "threshold_shift_V": -0.851, "largest_force_left_eV_per_angstrom": 0.074, "dopants": {"Ac": {"effective_coordination_number": 5.69, "oxygen_bond_angstrom": 2.528, "share_of_its_oxygens_on_Si": 0.43, "share_of_its_oxygens_on_Hf": 0.49}}, "Si_O_Si_bridges": 40, "oxygens_on_one_Si": 16, "O_O_bonds": 0}, "structure_from_the_learned_potentials": {"cell_angstrom": [10.5, 10.5, 31.0], "elements": "Si O Si O O Si Si O Si O O O O Si O Si O O O O Si O Si O O Si Si Si O O O O Si O O Si O O O Si O O O Si O Si O O O O O O O Si Si O O O O O O O Si Si Si O Si O O Si O O O Hf O O O Hf Hf O Hf O O O O O O O O O O Hf O O O Hf O O O Hf O O O O O Hf O O O Hf O Hf O Hf Hf O Hf O O O O O Hf Hf O Hf Hf O O O Hf O Hf Hf O O Hf O O O Hf O Hf Hf Ac O O O O Ac O O Ac Ac Ac O O O O Ac O O O Ac O Ac O Ac O O O Ac Ac Ac", "tags": "000011000110111111111010000111101010110101001101010011001110000000001100122111212212122122211111112122112221221221221211122211112212211221222111111111111111111111111111111111", "positions_angstrom": [[4.75, 7.036, 8.4], [2.42, 5.132, 5.654], [0.911, 1.338, 5.919], [9.968, 1.146, 5.15], [0.106, 10.081, 11.875], [7.34, 5.681, 9.054], [4.015, 5.354, 6.032], [6.361, 6.863, 8.61], [9.177, 10.267, 5.583], [10.333, 6.203, 11.768], [4.829, 10.415, 11.278], [8.077, 5.046, 7.753], [0.658, 4.308, 15.455], [6.504, 0.025, 11.004], [6.6, 4.686, 10.166], [9.592, 5.185, 10.777], [1.106, 2.661, 12.724], [8.628, 4.2, 11.693], [7.108, 0.698, 12.365], [2.323, 7.788, 9.499], [1.307, 4.807, 9.042], [4.184, 5.686, 7.641], [3.007, 6.726, 10.552], [8.884, 2.545, 7.865], [4.571, 6.675, 5.244], [6.017, 2.934, 6.007], [1.333, 4.062, 6.248], [6.494, 3.659, 14.505], [2.438, 5.219, 10.157], [6.95, 6.234, 12.373], [2.984, 6.857, 12.156], [9.097, 10.41, 7.223], [3.637, 0.76, 10.463], [2.568, 8.235, 5.263], [7.117, 9.076, 10.856], [8.727, 3.839, 6.892], [0.118, 8.85, 9.52], [6.82, 0.983, 9.686], [7.56, 3.459, 5.802], [0.606, 5.783, 16.255], [10.188, 4.301, 6.255], [6.259, 3.818, 12.852], [1.618, 2.688, 5.413], [0.97, 7.788, 8.616], [0.607, 6.195, 8.564], [0.553, 10.216, 10.338], [4.386, 8.223, 7.34], [2.164, 0.068, 10.224], [6.209, 0.022, 7.259], [10.006, 0.83, 9.681], [0.701, 8.116, 7.081], [10.209, 9.089, 5.063], [4.35, 1.033, 9.032], [2.701, 2.345, 12.929], [6.171, 10.5, 5.629], [0.667, 1.459, 7.519], [8.619, 6.203, 9.945], [3.267, 3.7, 13.664], [4.491, 6.981, 10.006], [5.818, 1.536, 5.168], [7.659, 10.104, 5.053], [1.819, 3.884, 7.77], [4.148, 8.184, 5.717], [5.887, 1.155, 8.369], [1.2, 8.951, 5.777], [4.926, 4.071, 5.615], [9.696, 1.158, 8.109], [5.078, 9.391, 5.128], [0.582, 6.87, 15.046], [7.04, 4.745, 11.762], [1.77, 10.483, 5.789], [5.759, 2.565, 7.578], [3.006, 1.129, 13.982], [4.38, 2.473, 25.522], [0.38, 9.477, 23.934], [7.48, 4.232, 22.288], [2.615, 0.569, 16.784], [6.431, 9.551, 21.368], [7.046, 7.723, 24.42], [9.727, 6.918, 21.673], [4.382, 5.972, 25.521], [3.237, 0.724, 25.944], [6.868, 0.781, 22.26], [5.679, 7.722, 25.892], [6.805, 7.571, 22.292], [0.382, 5.975, 23.934], [5.63, 9.476, 23.936], [10.204, 1.588, 15.354], [0.427, 4.223, 25.889], [8.156, 2.473, 24.131], [8.158, 5.974, 24.129], [10.005, 4.491, 19.081], [6.755, 8.442, 14.159], [9.605, 1.0, 21.842], [1.759, 2.4, 20.065], [4.792, 6.619, 21.996], [8.736, 0.369, 17.972], [6.153, 10.208, 19.508], [8.486, 4.224, 25.942], [1.089, 6.055, 21.733], [5.627, 2.475, 23.935], [3.238, 7.724, 25.943], [3.395, 0.232, 19.848], [0.966, 5.608, 19.74], [0.377, 2.472, 23.931], [9.631, 2.472, 25.519], [3.235, 4.224, 25.947], [0.074, 2.985, 17.905], [5.677, 4.222, 25.891], [9.634, 9.472, 25.522], [1.734, 7.868, 22.313], [9.631, 5.972, 25.519], [0.43, 0.724, 25.891], [9.484, 3.17, 16.181], [1.795, 4.224, 24.418], [2.908, 9.474, 24.132], [2.622, 9.384, 21.043], [5.63, 5.973, 23.934], [4.705, 6.944, 17.967], [4.52, 8.545, 21.494], [0.649, 9.571, 20.405], [8.488, 0.725, 25.946], [4.382, 9.474, 25.521], [7.045, 0.724, 24.421], [8.303, 9.166, 20.966], [9.958, 9.448, 21.91], [7.927, 6.027, 21.471], [4.951, 1.925, 17.99], [2.905, 2.474, 24.133], [2.909, 5.972, 24.132], [7.998, 2.38, 21.606], [5.678, 0.725, 25.893], [1.794, 0.723, 24.417], [3.014, 6.216, 18.855], [3.183, 5.961, 21.024], [8.157, 9.474, 24.138], [1.796, 7.724, 24.418], [1.849, 0.617, 22.268], [8.488, 7.721, 25.946], [0.429, 7.725, 25.89], [7.044, 4.224, 24.418], [1.527, 4.164, 22.319], [6.962, 1.277, 18.159], [0.791, 2.315, 21.75], [4.147, 2.465, 20.232], [9.746, 5.503, 17.159], [8.302, 5.481, 19.573], [3.99, 4.381, 18.658], [6.39, 10.445, 16.591], [5.084, 6.882, 13.936], [9.361, 9.703, 14.21], [2.71, 8.179, 19.375], [1.405, 5.196, 13.236], [9.415, 1.497, 13.026], [0.628, 0.563, 18.4], [3.377, 2.031, 11.46], [5.921, 5.823, 20.653], [0.331, 9.317, 16.805], [9.675, 3.359, 20.785], [3.386, 2.725, 16.272], [3.902, 8.802, 14.914], [6.046, 5.011, 15.332], [5.571, 2.442, 15.04], [5.462, 0.088, 14.234], [7.793, 3.072, 17.413], [6.264, 5.074, 18.117], [1.949, 5.911, 17.148], [8.6, 8.17, 12.355], [8.105, 3.336, 14.615], [6.892, 2.418, 19.992], [0.079, 4.175, 9.946], [4.31, 9.49, 17.898], [8.559, 9.098, 16.298], [1.536, 9.624, 14.876]]}, "structure_after_r2SCAN": {"cell_angstrom": [10.5, 10.5, 31.0], "elements": "Si O Si O O Si Si O Si O O O O Si O Si O O O O Si O Si O O Si Si Si O O O O Si O O Si O O O Si O O O Si O Si O O O O O O O Si Si O O O O O O O Si Si Si O Si O O Si O O O Hf O O O Hf Hf O Hf O O O O O O O O O O Hf O O O Hf O O O Hf O O O O O Hf O O O Hf O Hf O Hf Hf O Hf O O O O O Hf Hf O Hf Hf O O O Hf O Hf Hf O O Hf O O O Hf O Hf Hf Ac O O O O Ac O O Ac Ac Ac O O O O Ac O O O Ac O Ac O Ac O O O Ac Ac Ac", "tags": "000011000110111111111010000111101010110101001101010011001110000000001100122111212212122122211111112122112221221221221211122211112212211221222111111111111111111111111111111111", "positions_angstrom": [[4.75, 7.036, 8.4], [2.42, 5.132, 5.654], [0.911, 1.338, 5.919], [9.968, 1.146, 5.15], [0.217, 9.977, 11.827], [7.296, 5.652, 9.032], [4.015, 5.354, 6.032], [6.361, 6.863, 8.61], [9.177, 10.267, 5.583], [10.254, 6.143, 11.7], [4.801, 10.325, 11.125], [8.077, 5.046, 7.753], [0.489, 4.204, 15.139], [6.477, -0.115, 10.864], [6.525, 4.604, 10.046], [9.521, 5.126, 10.715], [1.088, 2.568, 12.464], [8.553, 4.084, 11.544], [7.118, 0.425, 12.254], [2.321, 7.794, 9.487], [1.29, 4.807, 9.031], [4.184, 5.686, 7.641], [2.997, 6.736, 10.541], [8.884, 2.545, 7.865], [4.571, 6.675, 5.244], [6.017, 2.934, 6.007], [1.333, 4.062, 6.248], [6.435, 3.409, 14.289], [2.411, 5.226, 10.154], [6.865, 6.078, 12.276], [2.961, 6.876, 12.129], [9.097, 10.41, 7.223], [3.629, 0.707, 10.33], [2.568, 8.235, 5.263], [7.06, 8.957, 10.553], [8.727, 3.839, 6.892], [0.084, 8.836, 9.468], [6.81, 0.996, 9.672], [7.56, 3.459, 5.802], [0.466, 5.675, 15.94], [10.188, 4.301, 6.255], [6.157, 3.627, 12.652], [1.618, 2.688, 5.413], [0.97, 7.788, 8.616], [0.622, 6.196, 8.527], [0.571, 10.176, 10.289], [4.386, 8.223, 7.34], [2.159, 0.024, 10.074], [6.209, 0.022, 7.259], [10.003, 0.809, 9.675], [0.701, 8.116, 7.081], [10.209, 9.089, 5.063], [4.331, 0.972, 8.899], [2.662, 2.22, 12.721], [6.171, 10.5, 5.629], [0.667, 1.459, 7.519], [8.565, 6.174, 9.912], [3.227, 3.534, 13.54], [4.478, 6.962, 9.99], [5.818, 1.536, 5.168], [7.659, 10.104, 5.053], [1.819, 3.884, 7.77], [4.148, 8.184, 5.717], [5.887, 1.155, 8.369], [1.2, 8.951, 5.777], [4.926, 4.071, 5.615], [9.696, 1.158, 8.109], [5.078, 9.391, 5.128], [0.429, 6.759, 14.743], [6.96, 4.61, 11.643], [1.77, 10.483, 5.789], [5.759, 2.565, 7.578], [2.941, 0.925, 13.659], [4.328, 2.302, 25.18], [0.328, 9.306, 23.591], [7.407, 4.06, 21.975], [2.588, 0.418, 16.473], [6.382, 9.393, 21.04], [6.994, 7.552, 24.077], [9.669, 6.688, 21.323], [4.331, 5.801, 25.178], [3.185, 0.553, 25.601], [6.825, 0.615, 21.945], [5.627, 7.551, 25.549], [6.751, 7.395, 21.968], [0.33, 5.804, 23.591], [5.579, 9.305, 23.593], [10.226, 1.422, 15.17], [0.375, 4.052, 25.546], [8.104, 2.302, 23.788], [8.107, 5.803, 23.786], [9.924, 4.372, 18.748], [6.737, 8.219, 14.079], [9.553, 0.824, 21.476], [1.691, 2.228, 19.748], [4.722, 6.466, 21.643], [8.684, 0.16, 17.749], [6.055, 10.104, 19.252], [8.435, 4.053, 25.599], [1.055, 5.872, 21.368], [5.576, 2.304, 23.592], [3.186, 7.553, 25.6], [3.269, 0.043, 19.458], [0.904, 5.46, 19.395], [0.325, 2.301, 23.588], [9.58, 2.301, 25.176], [3.184, 4.053, 25.604], [0.041, 2.882, 17.62], [5.626, 4.051, 25.548], [9.583, 9.302, 25.179], [1.67, 7.698, 21.981], [9.579, 5.801, 25.176], [0.378, 0.554, 25.548], [9.446, 2.994, 15.904], [1.743, 4.053, 24.075], [2.856, 9.303, 23.789], [2.557, 9.168, 20.619], [5.579, 5.802, 23.592], [4.621, 6.662, 17.558], [4.478, 8.39, 21.139], [0.577, 9.362, 20.042], [8.437, 0.554, 25.603], [4.33, 9.303, 25.178], [6.993, 0.553, 24.078], [8.25, 8.973, 20.645], [9.918, 9.284, 21.545], [7.852, 5.845, 21.117], [4.985, 1.89, 17.693], [2.854, 2.303, 23.79], [2.857, 5.802, 23.789], [7.961, 2.226, 21.264], [5.626, 0.554, 25.55], [1.743, 0.552, 24.074], [2.94, 5.997, 18.46], [3.125, 5.808, 20.696], [8.105, 9.303, 23.795], [1.745, 7.552, 24.075], [1.782, 0.446, 21.946], [8.436, 7.55, 25.603], [0.377, 7.554, 25.547], [6.992, 4.052, 24.075], [1.501, 3.993, 21.997], [6.925, 1.06, 17.849], [0.727, 2.155, 21.389], [4.11, 2.236, 19.9], [9.646, 5.435, 16.896], [8.199, 5.326, 19.231], [3.786, 4.151, 18.358], [6.337, 10.236, 16.365], [5.035, 6.666, 13.942], [9.291, 9.568, 14.024], [2.65, 7.958, 19.025], [1.402, 5.07, 13.01], [9.391, 1.354, 12.838], [0.602, 0.405, 18.027], [3.393, 2.017, 11.253], [5.845, 5.628, 20.344], [0.294, 9.086, 16.544], [9.619, 3.257, 20.502], [3.304, 2.607, 16.012], [3.852, 8.605, 14.887], [6.011, 4.717, 15.186], [5.518, 2.194, 14.801], [5.367, -0.112, 14.026], [7.787, 2.852, 17.136], [6.17, 4.688, 17.825], [1.86, 5.736, 16.769], [8.48, 8.077, 12.22], [8.048, 3.101, 14.349], [6.869, 2.283, 19.686], [0.043, 4.159, 9.87], [4.234, 9.251, 17.471], [8.504, 8.817, 16.089], [1.427, 9.451, 14.562]]}, "run_times": ["melt and quench of 2 cells with the learned potential PET-MAD, 64 runs (174 atoms): 2,699 to 5,147 s each on 4 vCPUs (AMD EPYC, Intel Xeon).", "r²SCAN relaxation, 128 runs (174 atoms): 419 to 4,135 s each on 16 vCPUs (AMD EPYC, Intel Xeon).", "a step, with no result as it stopped with an error, 8 runs: 7 to 9 s each on 16 vCPUs (AMD EPYC, Intel Xeon)."]}